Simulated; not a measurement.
{"formula": "Cu2MnO4", "space_group": "I4_1/amd", "property": "Bader charges", "method": {"name": "r²SCAN+U (U = 3 eV on Cu and 1.7 eV on Mn), with Bader's analysis of the density", "program": "our DFT code", "known_error": "In our tests on over 100 crystals, our DFT code's and VASP's mean charges of an element differed by 0.01 e in the median, and by about 0.3 e at most, in perchlorates, where our DFT code's match a calculation with all the electrons."}, "notes": ["A Bader charge is not an oxidation state: in a salt it's usually smaller, and in an alloy it also counts how the atoms share the space.", "Our own script averages the atoms' charges, and gives any maximum of the density on a bond between two like atoms of a non-metal or metalloid to those atoms.", "The remaining notes are on the crystal's structure and ground state.", "In our tests on oxides of divalent Mn or Ni, the gap in r²SCAN with a U was mostly too narrow, by up to 1.8 eV.", "r²SCAN+U can choose the wrong magnetic order, or give one to a crystal that really has none."], "structure": {"origin_choice": 2, "cell": {"a": 5.483, "c": 10.554}, "sites": [["Cu", "8c", 0, 0, 0], ["Mn", "4b", 0, 0.25, 0.375], ["O", "16h", 0, 0.0239, 0.7462]], "relaxed_in": "r²SCAN+U (U = 3 eV on Cu and 1.7 eV on Mn)", "starting_structure": "a calculated one from the Alexandria database"}, "values": {"mean_charges_e": {"Cu": 1.27, "Mn": 1.65, "O": -1.05}, "mean_basin_volumes_Å3": {"Cu": 9.0, "Mn": 11.1, "O": 12.6}}, "ground_state": {"method": "r²SCAN+U", "program": "our DFT code", "energy_above_hull_meV_per_atom": 244, "magnetic_order": "antiferromagnetic"}, "run_times": {"this_property": ["Our DFT code, r²SCAN+U single point with Bader charges (14 atoms, 245 k-points, spin-polarised): 47 s on 4 vCPUs (AMD EPYC)."]}}